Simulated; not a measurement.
{"formula": "MnPaPu2O8", "space_group": "Cmm2", "property": "magnetic ordering temperature, exchange couplings and magnons", "method": {"name": "r²SCAN+U (U = 1.7 eV on Mn and 1 eV on Pu) fit to collinear orders' energies, with a classical Monte Carlo", "program": "The DFT code and UppASD 6.0.2", "known_error": "On oxides and fluorides with a U it was mostly too low, and came within a quarter of the measured ordering temperature for 7 of 9 in our first test but only 1 of 11 in a second, where it gave 0.1 to 2 times the measured one, and it was far too high for a ferromagnetic iodide."}, "notes": ["The couplings are from the energies of collinear orders, with the relaxed crystal held. 23 runs were made, in cells of up to 24 atoms. The k-meshes have 54 to 96 points.", "The Curie–Weiss temperature is much rougher than an ordering temperature, and can have the wrong sign where couplings compete.", "With a U the couplings and magnons may still be too strong. Classical spins order too low, which can hide that in the temperature.", "An element's sites are numbered as they come in the structure.", "The remaining notes are on the crystal's structure and ground state.", "Few compounds of Pa have been made, so a missing competing phase is likelier than usual.", "In our tests on oxides, the gap in r²SCAN with a U missed measured ones by 0.5 eV on average, and was about as often too wide as too narrow.", "r²SCAN+U can choose the wrong magnetic order, or give one to a crystal that really has none.", "With a U, an order of the d orbitals can distort a crystal far more than it really does."], "caution": "The crystal's structure or ground state is in some doubt; see the notes after the results.", "values": {"curie_temperature_K": null}, "structure": {"cell": {"a": 7.098, "b": 7.1, "c": 6.939}, "sites": [["Mn", "2a", 0, 0, 0], ["Pa", "2a", 0, 0, 0.4981], ["Pu", "2b", 0, 0.5, 0.2445], ["Pu", "2b", 0, 0.5, 0.7593], ["O", "4d", 0.1887, 0, 0.7411], ["O", "4d", 0.1942, 0, 0.2558], ["O", "4e", 0, 0.309, 0.0114], ["O", "4e", 0, 0.3117, 0.4937]], "relaxed_in": "r²SCAN+U (U = 1.7 eV on Mn and 1 eV on Pu)", "starting_structure": "a calculated one from the Alexandria database"}, "ground_state": {"method": "r²SCAN+U", "program": "dft", "energy_above_hull_meV_per_atom": 184, "magnetic_order": "ferromagnetic"}, "notes_on_the_results": {"notes": ["Because of the f moments of Pu, none of the figures below is given as a value.", "They are fitted to E = −Σ J e·e over pairs of unit vectors, so a positive J favours parallel spins. There are 16 couplings, out to 6.9 Å, which take in those of longer bonds. Of the couplings, 2 are too small to tell from none, and taken as none. The fit has no separate term for 2 bonds within that reach, the shortest at 6.94 Å, so their couplings are either missing or taken in by others. The fit misses the energies by 0.06 meV per spin, where those energies span 38 meV per spin. The spins are Mn 5.0, Pu1 3.0 and Pu2 4.0 μB, by the orders' net moments. Spin–orbit coupling is left out, and the functional describes the f moments of Pu badly, so what follows may be far from the truth.", "The chief couplings in meV, each with the first atom's number of such neighbours: Pu1–Pu2 +16.2 (1 at 3.37 Å), +10.0 (1 at 3.57 Å), +0.03 (4 at 6.16 Å); Mn–Pu2 +4.6 (2 at 3.92 Å), +2.7 (2 at 3.92 Å), +0.15 (2 at 6.35 Å), −0.08 (2 at 6.35 Å); Mn–Pu1 +7.6 (2 at 3.93 Å), +6.5 (2 at 3.93 Å), +0.7 (2 at 6.33 Å), +0.23 (2 at 6.33 Å); Mn–Mn −0.23 (4 at 5.02 Å); Pu1–Pu1 −0.12 (4 at 5.02 Å); Pu2–Pu2 −0.11 (4 at 5.02 Å).", "All of one atom's couplings add up to: Mn +44.0, Pu1 +55.9, Pu2 +40.7 meV.", "In the model this order is stable against every small turn, so no spiral, canting or other order lies lower.", "In a classical Monte Carlo (UppASD) it orders at 123 K, against 183 K in mean field. The Curie–Weiss temperature is +162 K for these classical spins.", "Magnons, by UppASD's linear spin-wave theory without anisotropy: their band is 50 meV wide, and the stiffness D of ħω = Dq² is 53 meV Å², the geometric mean of three principal values that run from 43 to 71. That is an exchange stiffness A of 1.4 pJ/m.", "With the same couplings, quantum spins that all had one S would have mean-field and Curie–Weiss temperatures (S + 1)/S times as large as these classical ones. But the model's moments differ in size, and if the real spins do too, no such factor holds.", "The remaining notes are on the crystal's structure and ground state.", "The crystal's relaxation began in space group Cmmm with 12 atoms in the primitive cell, and didn't keep that symmetry.", "The ground state's moments on plutonium are the spins alone, without the orbital moments that spin–orbit coupling brings. The real moments on plutonium, and their order, may be quite different, or they may vanish."]}, "run_times": {"this_property": ["r²SCAN+U single point, 4 runs (12 atoms, 96 k-points, spin-polarised): 2.1 min each on 4 vCPUs (Intel Xeon), summing to 8.3 min.", "r²SCAN+U single point, 19 runs (24 atoms, spin-polarised): from 45 s (72 k-points) to 3.0 min (54 k-points) on 16 vCPUs (Intel Xeon), summing to 27 min.", "UppASD, classical Heisenberg Monte Carlo temperature scan with the model's ground state and spin waves (3 spins and 28 couplings per cell, supercells of some thousands of spins): 17 s on 16 vCPUs (Intel Xeon).", "Together these used 7.9 vCPU-hours."]}}